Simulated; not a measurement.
{"formula": "Cd4Be3Si3O12Te", "space_group": "P-43n", "property": "Raman spectrum", "method": {"name": "harmonic modes at Γ, from force constants, Born charges and Raman tensors by perturbation theory in r²SCAN, with Placzek's formula for a powder's areas at 532 nm and 300 K, off resonance", "program": "The DFT code, with our own scripts for the modes, their symmetries and their areas", "known_error": "In our tests on 40 insulators, half of 110 measured Raman lines were met within 1.4%, and nine in ten within 7%; the line of largest area was the one that is measured strongest in 8 of 10 crystals (whose spectra we took from memory), and no efficiency was set against a measured one."}, "notes": ["Strongest means of largest area. Widths aren't calculated, and a narrow line may stand taller.", "Only a few kinds of bond are examined in naming a mode's motion, so it may also stretch others.", "Polar modes are given at their transverse frequencies, with only the Raman area that is scattered within about 15 cm⁻¹ of those. Their longitudinal and oblique waves scatter at other frequencies, and are left out of the lines, the total and the shares.", "Stability away from Γ wasn't calculated.", "The values leave out spin–orbit coupling.", "The remaining notes are on the crystal's structure and ground state.", "The gap in r²SCAN is typically 20 to 30% too narrow, by our tests.", "With spin–orbit coupling a gap in r²SCAN is usually too narrow, so it needn't be nearer the real one than the gap without."], "caution": "The crystal's structure or ground state is in some doubt; see the notes after the results.", "values": {"lines_allowed_by_symmetry": 32, "strongest_line_cm-1": 124, "strongest_line_percent_of_area": 25, "strongest_line_efficiency_1e-9_per_cm_per_sr": 57, "total_efficiency_1e-9_per_cm_per_sr": 230, "lines": [{"frequency_cm-1": 72, "symmetry": "T2", "area_percent_of_strongest": 16, "kinetic_energy_and_motion": "Cd 64%, Te 28%"}, {"frequency_cm-1": 104, "symmetry": "T2", "area_percent_of_strongest": 2, "kinetic_energy_and_motion": "Cd 91%"}, {"frequency_cm-1": 112, "symmetry": "T2", "area_percent_of_strongest": 59, "kinetic_energy_and_motion": "O 65%, Cd 23%"}, {"frequency_cm-1": 118, "symmetry": "E", "area_percent_of_strongest": 4, "kinetic_energy_and_motion": "Cd 85%"}, {"frequency_cm-1": 118, "symmetry": "E", "area_percent_of_strongest": 28, "kinetic_energy_and_motion": "Cd 98%"}, {"frequency_cm-1": 124, "symmetry": "A1", "area_percent_of_strongest": 100, "kinetic_energy_and_motion": "Cd 96%"}, {"frequency_cm-1": 152, "symmetry": "T2", "area_percent_of_strongest": "<1", "kinetic_energy_and_motion": "O 69%, Si 19%"}, {"frequency_cm-1": 161, "symmetry": "T2", "area_percent_of_strongest": 21, "kinetic_energy_and_motion": "Te 54%, Cd 37%"}, {"frequency_cm-1": 204, "symmetry": "T2", "area_percent_of_strongest": 23, "kinetic_energy_and_motion": "O 69%, Cd 19%"}, {"frequency_cm-1": 238, "symmetry": "E", "area_percent_of_strongest": "<1", "kinetic_energy_and_motion": "O 67%, Si 19%"}, {"frequency_cm-1": 279, "symmetry": "A1", "area_percent_of_strongest": 11, "kinetic_energy_and_motion": "O 97%"}, {"frequency_cm-1": 308, "symmetry": "E", "area_percent_of_strongest": 22, "kinetic_energy_and_motion": "O 90%"}, {"frequency_cm-1": 316, "symmetry": "T2", "area_percent_of_strongest": 1, "kinetic_energy_and_motion": "O 53%, Si 32%"}, {"frequency_cm-1": 337, "symmetry": "T2", "area_percent_of_strongest": 6, "kinetic_energy_and_motion": "O 81%"}, {"frequency_cm-1": 416, "symmetry": "T2", "area_percent_of_strongest": 3, "kinetic_energy_and_motion": "O 65%, Si 28%"}, {"frequency_cm-1": 432, "symmetry": "E", "area_percent_of_strongest": "<1", "kinetic_energy_and_motion": "O 63%, Si 28%"}, {"frequency_cm-1": 490, "symmetry": "T2", "area_percent_of_strongest": 9, "kinetic_energy_and_motion": "O 76%, Be 17%"}, {"frequency_cm-1": 493, "symmetry": "E", "area_percent_of_strongest": "<1", "kinetic_energy_and_motion": "O 96%"}, {"frequency_cm-1": 508, "symmetry": "T2", "area_percent_of_strongest": 3, "kinetic_energy_and_motion": "O 69%, Be 16%"}, {"frequency_cm-1": 518, "symmetry": "A1", "area_percent_of_strongest": 30, "kinetic_energy_and_motion": "O 99%"}, {"frequency_cm-1": 540, "symmetry": "T2", "area_percent_of_strongest": 2, "kinetic_energy_and_motion": "O 74%"}, {"frequency_cm-1": 555, "symmetry": "E", "area_percent_of_strongest": "<1", "kinetic_energy_and_motion": "O 98%"}, {"frequency_cm-1": 653, "symmetry": "E", "area_percent_of_strongest": "<1", "kinetic_energy_and_motion": "Be 67%, O 24%"}, {"frequency_cm-1": 701, "symmetry": "T2", "area_percent_of_strongest": "<1", "kinetic_energy_and_motion": "Be 78%; stretches Be–O"}, {"frequency_cm-1": 733, "symmetry": "T2", "area_percent_of_strongest": "<1", "kinetic_energy_and_motion": "Be 75%, O 17%; stretches Be–O"}, {"frequency_cm-1": 764, "symmetry": "T2", "area_percent_of_strongest": 5, "kinetic_energy_and_motion": "Be 69%, O 23%; stretches Be–O"}, {"frequency_cm-1": 913, "symmetry": "T2", "area_percent_of_strongest": 1, "kinetic_energy_and_motion": "O 66%, Si 33%; stretches Si–O"}, {"frequency_cm-1": 921, "symmetry": "A1", "area_percent_of_strongest": 46, "kinetic_energy_and_motion": "O 100%; stretches Si–O"}, {"frequency_cm-1": 924, "symmetry": "T2", "area_percent_of_strongest": "<1", "kinetic_energy_and_motion": "O 61%, Si 38%; stretches Si–O"}, {"frequency_cm-1": 944, "symmetry": "T2", "area_percent_of_strongest": 3, "kinetic_energy_and_motion": "O 62%, Si 38%; stretches Si–O"}, {"frequency_cm-1": 945, "symmetry": "E", "area_percent_of_strongest": "<1", "kinetic_energy_and_motion": "O 82%, Be 17%; stretches Be–O and Si–O"}, {"frequency_cm-1": 985, "symmetry": "E", "area_percent_of_strongest": 1, "kinetic_energy_and_motion": "O 67%, Si 32%; stretches Si–O"}], "optical_modes_by_where_symmetry_allows_them": {"Raman": "4A1 + 10E", "Raman and infrared": "18T2", "neither Raman nor infrared": "6A2 + 17T1"}, "mean_electronic_permittivity": 3.4}, "structure": {"cell": {"a": 8.591}, "sites": [["Cd", "8e", 0.1857, 0.1857, 0.1857], ["Be", "6c", 0.25, 0.5, 0], ["Si", "6d", 0.25, 0, 0.5], ["O", "24i", 0.0626, 0.3538, 0.6464], ["Te", "2a", 0, 0, 0]], "relaxed_in": "r²SCAN", "starting_structure": "a calculated one from the Materials Project"}, "ground_state": {"method": "r²SCAN", "program": "dft", "energy_above_hull_meV_per_atom": 0, "magnetic_order": "none"}, "notes_on_the_results": {"notes": ["In the vibration at 124 cm⁻¹, with the largest move of an atom taken as 0.1 Å, the first-order changes of length include +0.10 Å for Cd–Te (2.76 Å long).", "The remaining notes are on the crystal's structure and ground state.", "The ground state's band edges weren't searched for again with spin–orbit coupling, so its gap with that may be too wide."]}, "run_times": {"this_property": ["r²SCAN DFPT Γ-point phonons, permittivity and Born charges with their ground state (46 atoms, 3×3×3 k-mesh, further k-points of its own for the field's response): 4.6 min on 16 vCPUs (Intel Xeon).", "r²SCAN DFPT Raman tensors and χ⁽²⁾ with their ground state (46 atoms, 2×2×2 k-mesh, 3×3×3 k-mesh for the density and further k-points of its own for the field's response): 6.5 min on 16 vCPUs (Intel Xeon).", "Together these used 3.0 vCPU-hours."]}}